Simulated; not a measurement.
{"material": "amorphous Tb₀.₉Hf₀.₁O₁.₅₅ on Ga₂AsP", "family": "amorphous insulators on silicon, germanium and other cubic channels", "design": {"channel": "Ga2AsP", "host": "Tb", "guest": "Hf", "share": 0.1, "nitrogen": 0}, "what": "one periodic stack of amorphous Tb₀.₉Hf₀.₁O₁.₅₅ and Ga₂AsP(001), with two interfaces", "formula": "Ga48Hf5Tb42As20O85P20", "method": "A stack is periodic, with two abrupt interfaces on Ga₂AsP(001), and has no native oxide, interlayer, hydrogen or fixed charge. Both of the channel's faces end in Ga. The insulator has just enough extra anions to take the electrons of the faces' cut bonds. The channel is an unstrained, ordered cell of eight atoms, and not a random alloy. The insulator was melted and quenched between the faces by the learned potential PET-MAD, with every mass set to 25 u, under restraints that keep the channel whole, its back bonds free of anions, the anions apart and the film unpolarised. Then r²SCAN relaxed it for up to about eight steps at one k-point, with the channel's inner planes held, and lined up the two sides by the potentials at their atoms. The insulator's edges are medians over 6 cells of the glass alone, which PET-MAD quenched and r²SCAN relaxed. They are from PBE0 with 1/ε∞ of exact exchange, in one snapshot of PET-MAD's zero-point and 300 K vibrations. The channel's edges are HSE06's at r²SCAN's lattice, with the valence edge raised as spin–orbit coupling raises r²SCAN's. The code is our DFT code, but for the channel's lattice and spin–orbit shift and the glass's ε∞, which are VASP's.", "check_against_measurements": {"summary": "This method failed its check, against internal photoemission from one group on 12 channels and photoemission from seven groups on silicon. Between channels, a change in the insulator's conduction edge over the channel's valence edge was 0.68 eV off (root mean square), where 0.5 was allowed and predicting no change gives 0.70. A change of insulator was 0.69 eV off for electrons, against 0.64, and 0.87 for holes, against 0.92. Without silica, both were about twice as far off as predicting no change. Against internal photoemission, the conduction edges of insulators other than silica lay 0.5 eV too low on silicon, on average, and 0.5 eV too high on germanium. Barriers for holes were 0.7 eV too high on average, and Al₂O₃'s and HfO₂'s on silicon 0.9 to 2.3 eV too high. Nine of the alloy channels weren't compared, SiGe among them. The channel's gap, which the barrier for electrons subtracts, is unchecked, as are the density, the permittivity and the bonds.", "properties": {}}, "known_limit": "Where our DFT code holds a lanthanide's 4f shell in the core, it uses pslibrary's PAW files with an added f projector. That projector was set by agreement with VASP, so a repeat in VASP isn't wholly independent.", "caveats": ["The potential feels no long-range field, and it sets where the ions near the interface end up, and so the interface's dipole. Melting eight pairs again in r²SCAN moved their mean barriers by up to 0.7 eV, and the standard errors leave that out.", "A stack has a gap if r²SCAN gives it over 0.3 eV at its one k-point. The others are averaged in, and the mean is unsound if they are the majority.", "The learned potential treated Tb as Y. DFT has Tb with its 4f shell in the core, so the edges leave out any 4f levels.", "By our own rule, a cell is partly crystallised if its cations' strongest Bragg peak is over half a perfect crystal's. Glassy ones have 0.15 to 0.4 of it, and some lie between.", "The hybrid's gaps of these glasses can miss those of real films by about 2 eV either way. Silica's is 9.9 eV against a measured 8.9 (Afanas'ev and Stesmans, 2000)."], "this_stack": {"electron_barrier_ev": 1.912, "hole_barrier_ev": 1.981, "r2scan_gap_at_one_k_point_ev": 1.876}, "mean_of_all_stacks": {"electron_barrier_ev": 1.497, "hole_barrier_ev": 2.395, "percent_with_a_gap": 100.0}, "partly_crystallised": false, "strongest_bragg_peak_of_the_cations": 0.218, "mean_atom_of_the_channel_faces": {"bonds_to_insulator_anions": 1.938, "bonds_to_insulator_cations": 0.0, "bonds_along_the_face": 0.0, "share_with_under_four_bonds": 0.062}, "largest_force_left_ev_angstrom": 0.203, "quench_ps": 13.8, "structure_from_learned_potential": {"lattice_angstrom": [[11.115, 0.0, 0.0], [0.0, 11.115, 0.0], [0.0, 0.0, 31.672]], "sites_fractional": [["Ga", 0.9836, 0.9718, 0.4303], ["Ga", 0.2671, 0.3088, 0.4428], ["Ga", 0.9954, 0.4872, 0.4323], ["Ga", 0.2716, 0.7744, 0.4552], ["Ga", 0.4867, 0.9737, 0.4391], ["Ga", 0.7628, 0.2707, 0.4328], ["Ga", 0.4969, 0.4936, 0.4304], ["Ga", 0.7053, 0.7057, 0.4465], ["P", 0.1341, 0.3834, 0.3909], ["As", 0.3671, 0.1296, 0.4015], ["P", 0.1374, 0.8689, 0.3983], ["As", 0.3642, 0.6359, 0.3982], ["P", 0.6264, 0.3728, 0.3899], ["As", 0.8722, 0.12, 0.3931], ["P", 0.6213, 0.859, 0.398], ["As", 0.8699, 0.6327, 0.3971], ["Ga", 0.0083, 0.2501, 0.3506], ["Ga", 0.2478, 0.005, 0.3529], ["Ga", 0.0062, 0.7503, 0.352], ["Ga", 0.2501, 0.5095, 0.3495], ["Ga", 0.498, 0.2417, 0.3517], ["Ga", 0.7386, 0.991, 0.3516], ["Ga", 0.5007, 0.746, 0.3516], ["Ga", 0.7498, 0.5043, 0.35], ["P", 0.125, 0.125, 0.3071], ["As", 0.375, 0.375, 0.3071], ["P", 0.125, 0.625, 0.3071], ["As", 0.375, 0.875, 0.3071], ["P", 0.625, 0.125, 0.3071], ["As", 0.875, 0.375, 0.3071], ["P", 0.625, 0.625, 0.3071], ["As", 0.875, 0.875, 0.3071], ["Ga", 0.0044, 0.0, 0.2632], ["Ga", 0.2456, 0.25, 0.2632], ["Ga", 0.0044, 0.5, 0.2632], ["Ga", 0.2456, 0.75, 0.2632], ["Ga", 0.5044, 0.0, 0.2632], ["Ga", 0.7456, 0.25, 0.2632], ["Ga", 0.5044, 0.5, 0.2632], ["Ga", 0.7456, 0.75, 0.2632], ["P", 0.125, 0.375, 0.2193], ["As", 0.375, 0.125, 0.2193], ["P", 0.125, 0.875, 0.2193], ["As", 0.375, 0.625, 0.2193], ["P", 0.625, 0.375, 0.2193], ["As", 0.875, 0.125, 0.2193], ["P", 0.625, 0.875, 0.2193], ["As", 0.875, 0.625, 0.2193], ["Ga", 0.0044, 0.25, 0.1755], ["Ga", 0.2456, 0.0, 0.1755], ["Ga", 0.0044, 0.75, 0.1755], ["Ga", 0.2456, 0.5, 0.1755], ["Ga", 0.5044, 0.25, 0.1755], ["Ga", 0.7456, 0.0, 0.1755], ["Ga", 0.5044, 0.75, 0.1755], ["Ga", 0.7456, 0.5, 0.1755], ["P", 0.125, 0.125, 0.1316], ["As", 0.375, 0.375, 0.1316], ["P", 0.125, 0.625, 0.1316], ["As", 0.375, 0.875, 0.1316], ["P", 0.625, 0.125, 0.1316], ["As", 0.875, 0.375, 0.1316], ["P", 0.625, 0.625, 0.1316], ["As", 0.875, 0.875, 0.1316], ["Ga", 0.0047, 0.0015, 0.0875], ["Ga", 0.2466, 0.2516, 0.0858], ["Ga", 0.0061, 0.5017, 0.0878], ["Ga", 0.2499, 0.7447, 0.0868], ["Ga", 0.4977, 0.0043, 0.0861], ["Ga", 0.7497, 0.2464, 0.0867], ["Ga", 0.5036, 0.5017, 0.0863], ["Ga", 0.7423, 0.7529, 0.0877], ["P", 0.1347, 0.3912, 0.042], ["As", 0.3531, 0.113, 0.0393], ["P", 0.1164, 0.864, 0.0451], ["As", 0.3801, 0.628, 0.0373], ["P", 0.6227, 0.3709, 0.0434], ["As", 0.8915, 0.1307, 0.0401], ["P", 0.6269, 0.8811, 0.043], ["As", 0.873, 0.6261, 0.0448], ["Ga", 0.0163, 0.2779, 0.9965], ["Ga", 0.2385, 0.9462, 0.9936], ["Ga", 0.9992, 0.7422, 0.9984], ["Ga", 0.2241, 0.5319, 0.9914], ["Ga", 0.5055, 0.2263, 0.0036], ["Ga", 0.7365, 0.0208, 0.0021], ["Ga", 0.4956, 0.7785, 0.9961], ["Ga", 0.7789, 0.4719, 0.0047], ["Tb", 0.7808, 0.044, 0.7386], ["O", 0.4742, 0.2486, 0.637], ["Tb", 0.8341, 0.4125, 0.9112], ["O", 0.3375, 0.3391, 0.857], ["Tb", 0.2811, 0.7646, 0.8085], ["O", 0.1628, 0.9326, 0.9409], ["O", 0.631, 0.5162, 0.7972], ["O", 0.7332, 0.2433, 0.4895], ["O", 0.9348, 0.0902, 0.7809], ["O", 0.5949, 0.5867, 0.4642], ["O", 0.8332, 0.9723, 0.5749], ["Tb", 0.5876, 0.9808, 0.8273], ["O", 0.0063, 0.661, 0.5657], ["Tb", 0.6203, 0.5734, 0.5371], ["O", 0.0605, 0.7328, 0.8347], ["O", 0.4465, 0.5982, 0.5697], ["O", 0.6999, 0.2321, 0.7326], ["Tb", 0.7079, 0.8228, 0.915], ["Tb", 0.7148, 0.8405, 0.6067], ["O", 0.4589, 0.2806, 0.9505], ["O", 0.9349, 0.8181, 0.9507], ["Tb", 0.3285, 0.108, 0.6409], ["O", 0.1798, 0.9257, 0.7804], ["O", 0.1657, 0.3328, 0.4878], ["Tb", 0.3712, 0.9089, 0.9046], ["O", 0.2176, 0.5572, 0.6078], ["Hf", 0.985, 0.5574, 0.8364], ["O", 0.8841, 0.3897, 0.8388], ["O", 0.6438, 0.921, 0.765], ["O", 0.2682, 0.7404, 0.8831], ["O", 0.5612, 0.8459, 0.5587], ["O", 0.5692, 0.9692, 0.8984], ["O", 0.8891, 0.5875, 0.7827], ["O", 0.6316, 0.1374, 0.9838], ["O", 0.7185, 0.5224, 0.9537], ["O", 0.4463, 0.0379, 0.6958], ["O", 0.7364, 0.912, 0.6799], ["O", 0.3846, 0.8839, 0.4756], ["O", 0.3663, 0.9707, 0.5892], ["Tb", 0.1661, 0.5192, 0.5372], ["O", 0.7274, 0.4212, 0.6322], ["O", 0.2658, 0.763, 0.6519], ["O", 0.436, 0.3745, 0.7625], ["O", 0.6455, 0.3467, 0.8957], ["Tb", 0.2835, 0.2552, 0.9199], ["O", 0.4638, 0.5334, 0.6773], ["O", 0.7797, 0.492, 0.712], ["O", 0.6224, 0.6885, 0.7295], ["O", 0.4897, 0.5308, 0.8825], ["Tb", 0.5352, 0.4742, 0.9422], ["O", 0.0044, 0.8848, 0.6359], ["O", 0.1389, 0.4784, 0.8398], ["O", 0.0031, 0.5241, 0.4899], ["Tb", 0.4121, 0.7673, 0.6023], ["O", 0.5606, 0.7287, 0.9461], ["O", 0.4139, 0.3757, 0.4611], ["O", 0.1756, 0.5122, 0.7367], ["O", 0.1766, 0.7027, 0.4941], ["Tb", 0.0786, 0.7522, 0.9091], ["O", 0.3835, 0.8873, 0.9753], ["Tb", 0.9607, 0.0767, 0.625], ["Tb", 0.2994, 0.5435, 0.8779], ["O", 0.2552, 0.354, 0.5686], ["Tb", 0.9653, 0.7278, 0.5045], ["Tb", 0.4795, 0.57, 0.7537], ["Hf", 0.907, 0.8436, 0.689], ["Hf", 0.911, 0.3538, 0.5126], ["O", 0.9405, 0.588, 0.8948], ["O", 0.3645, 0.137, 0.5174], ["O", 0.3662, 0.7587, 0.74], ["Tb", 0.2197, 0.8738, 0.7094], ["Tb", 0.8298, 0.3157, 0.6802], ["O", 0.7805, 0.9915, 0.9455], ["Tb", 0.247, 0.398, 0.7881], ["Tb", 0.9848, 0.5475, 0.7189], ["O", 0.5801, 0.0392, 0.481], ["O", 0.7857, 0.4465, 0.5406], ["O", 0.4755, 0.129, 0.7934], ["Tb", 0.1833, 0.1953, 0.5363], ["O", 0.9886, 0.0074, 0.8669], ["O", 0.2629, 0.3657, 0.6589], ["O", 0.0182, 0.4004, 0.5659], ["Tb", 0.0664, 0.1714, 0.7272], ["Tb", 0.0819, 0.7071, 0.6278], ["O", 0.0154, 0.4998, 0.6502], ["O", 0.1955, 0.2122, 0.778], ["Tb", 0.4993, 0.2071, 0.7316], ["Hf", 0.4732, 0.9905, 0.5371], ["Tb", 0.9813, 0.0412, 0.934], ["O", 0.853, 0.6943, 0.6563], ["O", 0.714, 0.6486, 0.5909], ["Tb", 0.7838, 0.407, 0.774], ["O", 0.1026, 0.2039, 0.9534], ["O", 0.5563, 0.7736, 0.646], ["Tb", 0.6671, 0.1473, 0.9141], ["O", 0.9297, 0.9244, 0.4806], ["O", 0.8948, 0.3614, 0.4471], ["Tb", 0.5273, 0.2482, 0.5037], ["O", 0.8972, 0.3794, 0.9774], ["O", 0.1186, 0.6487, 0.9697], ["O", 0.3977, 0.9044, 0.832], ["O", 0.7888, 0.1704, 0.6357], ["Tb", 0.273, 0.5617, 0.6803], ["O", 0.145, 0.1648, 0.6026], ["O", 0.1954, 0.0575, 0.6889], ["O", 0.8643, 0.206, 0.9099], ["Tb", 0.8959, 0.18, 0.8422], ["Tb", 0.4038, 0.4268, 0.6054], ["Tb", 0.2988, 0.0833, 0.816], ["O", 0.8782, 0.8437, 0.7547], ["Tb", 0.9984, 0.9089, 0.8061], ["Tb", 0.8694, 0.5294, 0.5974], ["O", 0.0643, 0.7365, 0.7027], ["Tb", 0.5421, 0.8643, 0.7079], ["O", 0.2879, 0.4642, 0.9427], ["O", 0.5988, 0.1113, 0.5556], ["O", 0.5453, 0.3738, 0.5551], ["Tb", 0.7361, 0.7272, 0.784], ["Tb", 0.6614, 0.5943, 0.6667], ["O", 0.3541, 0.5792, 0.8085], ["Hf", 0.1204, 0.3535, 0.623], ["O", 0.9397, 0.0323, 0.6972], ["O", 0.0121, 0.2539, 0.661], ["O", 0.9536, 0.1809, 0.5259], ["O", 0.3064, 0.0885, 0.8853], ["Tb", 0.7959, 0.0537, 0.517], ["O", 0.711, 0.132, 0.8416], ["O", 0.9522, 0.3448, 0.7396], ["O", 0.7708, 0.7151, 0.4987], ["Tb", 0.6406, 0.2508, 0.6035], ["O", 0.7207, 0.8158, 0.8458], ["Tb", 0.5271, 0.3873, 0.8396]]}, "structure_after_r2scan": {"lattice_angstrom": [[11.115, 0.0, 0.0], [0.0, 11.115, 0.0], [0.0, 0.0, 31.672]], "sites_fractional": [["Ga", 0.9928, 0.9761, 0.4312], ["Ga", 0.2731, 0.3158, 0.4433], ["Ga", 0.9919, 0.4855, 0.4324], ["Ga", 0.2696, 0.7721, 0.452], ["Ga", 0.4868, 0.9777, 0.4403], ["Ga", 0.7567, 0.2698, 0.4352], ["Ga", 0.5042, 0.497, 0.4328], ["Ga", 0.7073, 0.7172, 0.4446], ["P", 0.1334, 0.3832, 0.3917], ["As", 0.3685, 0.133, 0.4023], ["P", 0.1392, 0.8703, 0.3969], ["As", 0.3671, 0.6327, 0.3984], ["P", 0.6263, 0.3742, 0.3905], ["As", 0.8708, 0.12, 0.3951], ["P", 0.6193, 0.8651, 0.3974], ["As", 0.8701, 0.6344, 0.3969], ["Ga", 0.0075, 0.2495, 0.3513], ["Ga", 0.25, 0.0074, 0.3527], ["Ga", 0.0064, 0.7509, 0.3518], ["Ga", 0.2495, 0.5089, 0.3497], ["Ga", 0.4992, 0.2432, 0.3518], ["Ga", 0.7393, 0.9925, 0.3516], ["Ga", 0.5009, 0.7464, 0.3516], ["Ga", 0.7497, 0.5042, 0.3502], ["P", 0.125, 0.125, 0.3071], ["As", 0.375, 0.375, 0.3071], ["P", 0.125, 0.625, 0.3071], ["As", 0.375, 0.875, 0.3071], ["P", 0.625, 0.125, 0.3071], ["As", 0.875, 0.375, 0.3071], ["P", 0.625, 0.625, 0.3071], ["As", 0.875, 0.875, 0.3071], ["Ga", 0.0044, 0.0, 0.2632], ["Ga", 0.2456, 0.25, 0.2632], ["Ga", 0.0044, 0.5, 0.2632], ["Ga", 0.2456, 0.75, 0.2632], ["Ga", 0.5044, 0.0, 0.2632], ["Ga", 0.7456, 0.25, 0.2632], ["Ga", 0.5044, 0.5, 0.2632], ["Ga", 0.7456, 0.75, 0.2632], ["P", 0.125, 0.375, 0.2193], ["As", 0.375, 0.125, 0.2193], ["P", 0.125, 0.875, 0.2193], ["As", 0.375, 0.625, 0.2193], ["P", 0.625, 0.375, 0.2193], ["As", 0.875, 0.125, 0.2193], ["P", 0.625, 0.875, 0.2193], ["As", 0.875, 0.625, 0.2193], ["Ga", 0.0044, 0.25, 0.1755], ["Ga", 0.2456, 0.0, 0.1755], ["Ga", 0.0044, 0.75, 0.1755], ["Ga", 0.2456, 0.5, 0.1755], ["Ga", 0.5044, 0.25, 0.1755], ["Ga", 0.7456, 0.0, 0.1755], ["Ga", 0.5044, 0.75, 0.1755], ["Ga", 0.7456, 0.5, 0.1755], ["P", 0.125, 0.125, 0.1316], ["As", 0.375, 0.375, 0.1316], ["P", 0.125, 0.625, 0.1316], ["As", 0.375, 0.875, 0.1316], ["P", 0.625, 0.125, 0.1316], ["As", 0.875, 0.375, 0.1316], ["P", 0.625, 0.625, 0.1316], ["As", 0.875, 0.875, 0.1316], ["Ga", 0.0048, 0.0015, 0.0875], ["Ga", 0.2455, 0.2513, 0.086], ["Ga", 0.0054, 0.5021, 0.0879], ["Ga", 0.2496, 0.7445, 0.0873], ["Ga", 0.4982, 0.0032, 0.0858], ["Ga", 0.749, 0.2453, 0.0866], ["Ga", 0.5033, 0.5018, 0.0864], ["Ga", 0.7427, 0.7515, 0.0878], ["P", 0.1316, 0.3883, 0.0427], ["As", 0.3517, 0.1121, 0.0399], ["P", 0.1179, 0.864, 0.0464], ["As", 0.3761, 0.6259, 0.0386], ["P", 0.6221, 0.3709, 0.0445], ["As", 0.8879, 0.1267, 0.0401], ["P", 0.6241, 0.8761, 0.0435], ["As", 0.8728, 0.6256, 0.0451], ["Ga", 0.0111, 0.274, 0.9975], ["Ga", 0.2367, 0.9475, 0.994], ["Ga", 0.0022, 0.7428, 0.9999], ["Ga", 0.22, 0.5297, 0.9927], ["Ga", 0.505, 0.2268, 0.0049], ["Ga", 0.733, 0.0139, 0.0019], ["Ga", 0.4894, 0.7745, 0.9967], ["Ga", 0.777, 0.4712, 0.0052], ["Tb", 0.7621, 0.0402, 0.7283], ["O", 0.4663, 0.2298, 0.6482], ["Tb", 0.8263, 0.4073, 0.9117], ["O", 0.3264, 0.3381, 0.8593], ["Tb", 0.2632, 0.7568, 0.8084], ["O", 0.1607, 0.9341, 0.9418], ["O", 0.6179, 0.5185, 0.7981], ["O", 0.7262, 0.2461, 0.4928], ["O", 0.9089, 0.0869, 0.7782], ["O", 0.5996, 0.599, 0.4643], ["O", 0.8232, 0.0084, 0.5765], ["Tb", 0.5723, 0.9786, 0.8248], ["O", 0.0119, 0.6567, 0.5638], ["Tb", 0.6324, 0.6225, 0.5378], ["O", 0.0454, 0.7293, 0.8334], ["O", 0.4986, 0.5753, 0.5854], ["O", 0.6768, 0.2308, 0.7358], ["Tb", 0.6887, 0.8204, 0.9132], ["Tb", 0.6858, 0.8736, 0.6043], ["O", 0.459, 0.273, 0.9509], ["O", 0.9373, 0.8249, 0.9544], ["Tb", 0.315, 0.0902, 0.6384], ["O", 0.164, 0.9241, 0.7805], ["O", 0.1783, 0.3447, 0.4891], ["Tb", 0.3561, 0.9051, 0.9047], ["O", 0.2473, 0.5908, 0.5982], ["Hf", 0.9714, 0.5534, 0.8356], ["O", 0.8729, 0.3849, 0.8392], ["O", 0.6307, 0.9203, 0.7614], ["O", 0.2525, 0.737, 0.8835], ["O", 0.5379, 0.8126, 0.5522], ["O", 0.5555, 0.963, 0.8983], ["O", 0.875, 0.5799, 0.782], ["O", 0.63, 0.1348, 0.9867], ["O", 0.7146, 0.521, 0.9549], ["O", 0.4071, 0.0162, 0.6971], ["O", 0.7271, 0.8941, 0.6763], ["O", 0.3813, 0.8823, 0.4738], ["O", 0.3454, 0.9453, 0.587], ["Tb", 0.1616, 0.5188, 0.5367], ["O", 0.7255, 0.4119, 0.6291], ["O", 0.263, 0.7695, 0.6551], ["O", 0.4222, 0.3664, 0.7644], ["O", 0.6359, 0.349, 0.8967], ["Tb", 0.2786, 0.2509, 0.9218], ["O", 0.4465, 0.5284, 0.6792], ["O", 0.7481, 0.4836, 0.7134], ["O", 0.6066, 0.682, 0.7276], ["O", 0.4797, 0.5321, 0.8826], ["Tb", 0.5289, 0.4759, 0.9427], ["O", 0.9734, 0.8692, 0.631], ["O", 0.1254, 0.4766, 0.8417], ["O", 0.9958, 0.5234, 0.4899], ["Tb", 0.3955, 0.7413, 0.6016], ["O", 0.5495, 0.716, 0.9473], ["O", 0.4216, 0.377, 0.463], ["O", 0.1596, 0.511, 0.7388], ["O", 0.1779, 0.6986, 0.4917], ["Tb", 0.0633, 0.7467, 0.9082], ["O", 0.3811, 0.8862, 0.9764], ["Tb", 0.9515, 0.0678, 0.6293], ["Tb", 0.2877, 0.54, 0.8798], ["O", 0.2408, 0.3536, 0.5723], ["Tb", 0.9699, 0.7281, 0.5033], ["Tb", 0.4658, 0.5625, 0.753], ["Hf", 0.8955, 0.8248, 0.6878], ["Hf", 0.8952, 0.3658, 0.5134], ["O", 0.9279, 0.5881, 0.8941], ["O", 0.3507, 0.1246, 0.519], ["O", 0.3533, 0.7517, 0.7418], ["Tb", 0.2119, 0.8832, 0.7104], ["Tb", 0.8053, 0.3134, 0.6821], ["O", 0.7682, 0.985, 0.9449], ["Tb", 0.2324, 0.3947, 0.7894], ["Tb", 0.9657, 0.5477, 0.7171], ["O", 0.5737, 0.0393, 0.4851], ["O", 0.7774, 0.4741, 0.5397], ["O", 0.4547, 0.1186, 0.791], ["Tb", 0.1692, 0.1969, 0.535], ["O", 0.9739, 0.0027, 0.8658], ["O", 0.2487, 0.3696, 0.6582], ["O", 0.006, 0.3999, 0.5669], ["Tb", 0.0467, 0.1693, 0.7283], ["Tb", 0.0888, 0.7125, 0.6255], ["O", 0.043, 0.5115, 0.6473], ["O", 0.1765, 0.208, 0.7785], ["Tb", 0.4775, 0.2038, 0.729], ["Hf", 0.451, 0.969, 0.5361], ["Tb", 0.9721, 0.0374, 0.9336], ["O", 0.8535, 0.656, 0.6663], ["O", 0.7381, 0.6862, 0.5923], ["Tb", 0.7651, 0.399, 0.7746], ["O", 0.0955, 0.2013, 0.9541], ["O", 0.5424, 0.7758, 0.6443], ["Tb", 0.6505, 0.1453, 0.9152], ["O", 0.9521, 0.932, 0.4834], ["O", 0.8857, 0.3653, 0.448], ["Tb", 0.5147, 0.237, 0.5056], ["O", 0.8944, 0.3778, 0.9786], ["O", 0.1144, 0.6444, 0.9701], ["O", 0.3819, 0.8979, 0.8321], ["O", 0.7612, 0.1377, 0.6548], ["Tb", 0.2521, 0.5623, 0.6815], ["O", 0.1312, 0.158, 0.6021], ["O", 0.1726, 0.0641, 0.6846], ["O", 0.8515, 0.2004, 0.9105], ["Tb", 0.8758, 0.1739, 0.8414], ["Tb", 0.4033, 0.4158, 0.6096], ["Tb", 0.2817, 0.0764, 0.816], ["O", 0.8636, 0.8275, 0.7526], ["Tb", 0.9785, 0.9048, 0.8033], ["Tb", 0.8681, 0.5366, 0.5999], ["O", 0.0623, 0.736, 0.7009], ["Tb", 0.518, 0.8513, 0.7079], ["O", 0.2899, 0.4608, 0.9457], ["O", 0.5767, 0.0622, 0.568], ["O", 0.525, 0.3236, 0.5638], ["Tb", 0.7197, 0.718, 0.7828], ["Tb", 0.6437, 0.5944, 0.6627], ["O", 0.3422, 0.5712, 0.8099], ["Hf", 0.1081, 0.3422, 0.6227], ["O", 0.9423, 0.0081, 0.6988], ["O", 0.9888, 0.2548, 0.66], ["O", 0.9545, 0.1916, 0.5209], ["O", 0.2984, 0.0866, 0.8854], ["Tb", 0.8083, 0.0566, 0.5131], ["O", 0.6885, 0.134, 0.8435], ["O", 0.9352, 0.3446, 0.7381], ["O", 0.772, 0.7469, 0.4963], ["Tb", 0.6257, 0.2137, 0.6093], ["O", 0.7064, 0.8151, 0.844], ["Tb", 0.5153, 0.3874, 0.84]]}, "definitions": "The barrier for holes is the channel's valence edge less the insulator's, and that for electrons is the insulator's conduction edge less the channel's. By our own rule, the glass's valence edge passes over one filled level for every 20 anions, which in oxides usually puts it 0.2 to 0.7 eV under the highest, and with nitrogen can put it further. Its conduction edge passes over up to as many empty levels that are spread over fewer than ten atoms.", "run_times": ["r²SCAN and HSE06 on the channel's crystal in our DFT code (8 atoms): 49 s on 16 vCPUs (AMD EPYC).", "melt, quench and vibrations of the glass with PET-MAD, 6 runs (97 atoms): 772 to 885 s each on 4 vCPUs (Intel Xeon).", "r²SCAN relaxation of the glass in our DFT code, 6 runs (97 atoms): 144 to 736 s each on 16 vCPUs (AMD EPYC, Intel Xeon).", "levels of the glass in our DFT code, once with HSE06 and twice with dielectric-dependent PBE0, 6 runs (97 atoms): 218 to 543 s each on 16 vCPUs (AMD EPYC, Intel Xeon).", "melt and quench of the insulator on the channel with PET-MAD, 10 runs (220 atoms): 652 to 1,135 s each on 16 vCPUs (AMD EPYC, Intel Xeon).", "r²SCAN relaxation of the stack in our DFT code, 10 runs (220 atoms): 231 to 627 s each on 16 vCPUs (AMD EPYC, Intel Xeon)."]}